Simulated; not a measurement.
{"formula": "Ca2HfTiO6", "space_group": "P2_1/c", "property": "Seebeck coefficient against doping and temperature", "of": {"carriers": "holes"}, "method": {"name": "Boltzmann equation at a constant relaxation time, on r²SCAN's bands with spin–orbit coupling", "program": "The DFT code and BoltzTraP2 26.3.1", "known_error": "In our only tests with gaps over 1 eV in r²SCAN, on three oxides and TiCoSb, whose gaps reach 2.2 eV, it fell short of all 14 measured coefficients, typically by a third."}, "notes": ["BoltzTraP2 interpolated the bands from 186 k-points that symmetry leaves distinct, and misses further points near the edges by about 3 meV.", "Each mass is that of one parabolic band with as many holes and the same conductivity or Seebeck coefficient.", "The values without an axis are for grains of all orientations side by side. In so low a symmetry the axes are the conductivity's principal ones, which are found anew at each doping and temperature.", "While one sign of carrier conducts, the coefficient depends on how the relaxation time changes with energy, and not on its length. The second set of values has scattering in proportion to the density of states, which in doped crystals missed measurements by more, nearly always falling short, and sometimes had the wrong sign.", "Doping only moves the Fermi level in the static crystal's bands, which is crude at 10²¹ per cm³. Phonon drag and polarons are left out, and whether the crystal can be so doped or so heated isn't calculated.", "The remaining notes are on the crystal's structure and ground state.", "In a wide-gap oxide of Ti, V, Nb, Ta, Mo or W, the gap in r²SCAN is typically 0 to 15% below the measured edge of absorption, by our tests."], "caution": "Some of these results are doubtful; see the notes after them.", "structure": {"cell": {"a": 5.458, "b": 5.6, "c": 9.501, "beta": 124.85}, "sites": [["Ca", "4e", 0.2618, 0.0479, 0.7501], ["Hf", "2a", 0, 0, 0], ["Ti", "2d", 0.5, 0, 0.5], ["O", "4e", 0.1656, 0.0288, 0.2572], ["O", "4e", 0.2587, 0.6991, 0.0477], ["O", "4e", 0.3524, 0.2117, 0.0489]], "relaxed_in": "r²SCAN", "starting_structure": "a calculated one from the Alexandria database"}, "values": {"net_doping_per_cm3": [1e+18, 1e+19, 1e+20, 1e+21], "seebeck_coefficient_microvolt_per_K": {"300 K": [624, 428, 247, 128], "600 K": [804, 606, 411, 234], "900 K": [888, 689, 492, 301]}, "seebeck_coefficient_with_scattering_by_density_of_states_microvolt_per_K": {"300 K": [494, 299, 121, -4], "600 K": [659, 461, 265, 90], "900 K": [751, 553, 356, 168]}, "seebeck_coefficient_by_axis_microvolt_per_K": {"best conducting": {"300 K": [599, 402, 219, 94], "600 K": [769, 571, 376, 202], "900 K": [860, 662, 464, 317]}, "second": {"300 K": [668, 472, 290, 146], "600 K": [829, 631, 434, 251], "900 K": [906, 708, 510, 276]}, "third": {"300 K": [637, 442, 267, 161], "600 K": [830, 632, 437, 256], "900 K": [900, 702, 504, 311]}}, "conductivity_over_relaxation_time_1e18_per_ohm_m_s": {"300 K": [0.013, 0.13, 1.1, 7.1], "600 K": [0.0055, 0.055, 0.54, 4.7], "900 K": [0.0038, 0.038, 0.38, 3.5]}, "conductivity_over_relaxation_time_by_axis_1e18_per_ohm_m_s": {"best conducting": {"300 K": [0.021, 0.21, 1.8, 8.9], "600 K": [0.0069, 0.069, 0.67, 5.3], "900 K": [0.0041, 0.041, 0.4, 3.8]}, "second": {"300 K": [0.009, 0.09, 0.87, 7.0], "600 K": [0.0052, 0.052, 0.51, 4.7], "900 K": [0.0039, 0.039, 0.39, 3.7]}, "third": {"300 K": [0.0084, 0.083, 0.75, 5.4], "600 K": [0.0045, 0.045, 0.44, 4.0], "900 K": [0.0034, 0.034, 0.33, 3.2]}}, "fermi_level_below_the_valence_band_top_eV": {"300 K": [-0.11, -0.05, 0.01, 0.09], "600 K": [-0.34, -0.22, -0.1, 0.03], "900 K": [-0.59, -0.41, -0.23, -0.05]}, "conductivity_mass_in_electron_masses": {"300 K": [2.2, 2.2, 2.5, 4.0], "600 K": [5.1, 5.1, 5.2, 6.1], "900 K": [7.4, 7.4, 7.5, 7.9]}, "seebeck_mass_in_electron_masses": {"300 K": [2.7, 2.8, 3.1, 4.9], "600 K": [5.5, 5.6, 5.7, 6.4], "900 K": [7.0, 7.1, 7.1, 7.4]}, "highest_power_factor_over_relaxation_time_1e10_W_per_m_K2_s": {"300 K": 12, "600 K": 25, "900 K": 32}, "doping_at_that_power_factor_per_cm3": {"300 K": 1e+21, "600 K": 1e+21, "900 K": 1e+21}, "seebeck_coefficient_at_that_power_factor_microvolt_per_K": {"300 K": 128, "600 K": 234, "900 K": 301}, "gap_of_these_bands_eV": 3.44}, "ground_state": {"method": "r²SCAN", "program": "dft", "energy_above_hull_meV_per_atom": 12, "magnetic_order": "none"}, "notes_on_the_results": {"notes": ["The bands have a gap of 3.44 eV, against a gap of 3.46 eV without spin–orbit coupling.", "Within 0.3 eV of their top, the valence bands have maxima at Γ (one valley), at Γ (one valley, 0.04 eV lower), at Γ (one valley, 0.13 eV lower), at the zone-boundary point k = (0, 0, 0.5) (one valley, 0.16 eV lower) and further off at other points. Here k is in the reciprocal axes of the conventional cell. Valleys with a barrier of under 15 meV between them count as one.", "The highest power factor is sought among the dopings of 10¹⁷ to 10²¹ per cm³ that give the coefficient the carriers' own sign, and leave the Fermi level within 0.5 eV of the gap. At 300, 600 and 900 K it is still rising at one of those limits."]}, "run_times": {"this_property": ["r²SCAN+SOC single point with band energies, 3 runs (20 atoms, 36 k-points): from 11 s (bands at 7 k-points) to 76 s (bands at 150 k-points) on 16 vCPUs (AMD EPYC), summing to 1.9 min.", "BoltzTraP2, band interpolation and Boltzmann transport (20 atoms, 21 bands, 186 irreducible k-points): 8 s on 4 vCPUs (Intel Xeon).", "BoltzTraP2, band interpolation and search for valleys (20 atoms, 21 bands, 186 irreducible k-points): 4 s on 4 vCPUs (Intel Xeon).", "Together these used 31 vCPU-minutes."]}}